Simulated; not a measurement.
{"property": "adsorption energy", "adsorbate": "Ti(NMe2)4", "adsorbate_name": "tetrakis(dimethylamido)titanium", "adsorbate_formula": "C8H24N4Ti", "surface": "bare W(110)", "series": ["Adsorption of compounds of Ti on bare W(110), changing the ligands", "Adsorption of the compounds M(NMe2)4 on bare W(110), changing the central atom M", "Adsorption of Ti(NMe2)4 on the close-packed faces of bare metals, changing the metal", "Adsorption of Ti(NMe2)4 on the metals, nitrides and oxides that meet in selective deposition, changing the surface"], "definition": "The energy of the slab with one adsorbate, less those of the relaxed clean slab and the free adsorbate, so that a negative one means binding. It has no zero-point, thermal or spin–orbit term.", "method": "Plane-wave PAW DFT, with a dipole correction and Gaussian smearing of 0.2 eV, extrapolated to none. r²SCAN+rVV10 relaxed the slabs at a cutoff of 570 eV with a Γ-centred 3×3 mesh. rev-vdW-DF2 and vdW-DF2 each relaxed the lowest structure and its references again, with no search of its own (so a looser form may be lower in it) and with the slab scaled to its own lattice, at 510 eV (570 for vdW-DF2). The free adsorbate is in a box, at Γ with 0.01 eV of smearing, relaxed from a conformer that the learned potential OrbMol chose. The DFT code's cutoffs are the middle of a smooth edge, and its single points have its search for lower electronic states. The slab's runs have no spin, and that with the adsorbate was tested for a magnetic state.", "slab": "The slab was cut from the bulk crystal, with 4 atomic layers. The lowest 2 are held at the bulk's places. Its cell has 64 W, and one adsorbate on one side, which is 0.88 per nm².", "search": "The learned potential PET-MAD with D3 and another learned potential proposed poses from 240 starts and 48 further moves. DFT took a few steps in 9 trials, and went on to relax 5. The search was for the whole molecule, and didn't look for its reactions, whose products may lie much lower. Starts were put in contact, so a barrier may lie between the gas and a structure here.", "known_errors": "Against 16 measured energies of NH₃ and small organic molecules on Cu, Ag, Au and Pt, r²SCAN+rVV10 failed our check. It missed them by 0.22 eV on average (31% of their mean), always binding too strongly, and changes between like cases by 0.22 eV (42%). The other methods' errors in the energies were 11% in rev-vdW-DF2, 34% in vdW-DF2 and 55% in RPBE (4 cases). None of those adsorbates had Ti. Against the RPA on its own structures, on Cu, Ru, Mo and TiN, r²SCAN+rVV10 bound molecules more strongly by 0.42 eV on average (44%, in 38 cases), and atoms and radicals by 0.45 eV (12%, in 17). rev-vdW-DF2 did so by 21% and 13%. In 70 random cases, two searches that were at least as thorough as this one differed by over 0.05 eV in five (by up to 1.2 eV, or about 50%), and in a sixth only one of them found a minimum with the molecule whole. So a lower structure is missed in a few per cent or more. In 25 cases, 1.3 to 2 times the area moved the energy by 0.02 eV on average (1%), and 0.19 at most. On ten metallic faces two more held layers moved CO's and O's energies by 0.06 eV on average (2%), and by 0.13 at most.", "adsorption_energy_eV": {"r²SCAN+rVV10": -3.84, "rev-vdW-DF2": -3.33, "vdW-DF2": -1.7}, "agreement": "The 3 functionals agree on the sign. They span 2.14 eV, or 56% of r²SCAN+rVV10's value.", "lower_product_from_another_start": {"about": "So in r²SCAN+rVV10 the whole adsorbate is at best metastable. The barrier to this wasn't calculated and may be high, and other products may lie lower.", "binding": "It is split into C8H23N4Ti (bonded to the surface's W) and H (bonded to the surface's W). Within the adsorbate 2 C–H bonds opened and 1 Ti–H bond formed.", "energy_from_the_same_zero_eV": {"r²SCAN+rVV10": -4.99, "rev-vdW-DF2": -4.23, "vdW-DF2": -1.68}}, "log10_of_the_desorption_rate_per_s": {"about": "Only an estimate, which takes the binding energy for the barrier. Its prefactor of 1e16 per second is assumed, and could be off by two or three powers of ten. Each 0.1 eV of error in the energy is about another, and r²SCAN+rVV10 mostly binds too strongly, so the true rate is probably higher, and may lie outside the range. A reaction may come first.", "150 °C": {"r²SCAN+rVV10": -30, "range_over_the_functionals": [-30, -4]}, "300 °C": {"r²SCAN+rVV10": -18, "range_over_the_functionals": [-18, 1]}}, "in_r²SCAN+rVV10": {"geometry": {"about": "A bond here is a distance within 0.4 Å of the sum of two covalent radii, or 0.3 Å with H.", "binding": "3 of its N are each bonded to 1 W of the surface; 2 of its H are each bonded to 1 W of the surface.", "bonds_to_the_surface": {"adsorbate N (which had bonds to 2 C and 1 Ti) to surface W": {"ang": [2.23, 2.24, 2.24], "bond_index_ICOBI": [0.43, 0.44, 0.44]}, "adsorbate H (which had bonds to 1 C) to surface W": {"ang": [2.21, 2.21], "bond_index_ICOBI": [0.06, 0.06]}}, "height_of_its_lowest_N_over_the_outermost_W_ang": 2.27, "its_most_changed_bonds_free_and_adsorbed_ang": {"Ti–N": [[1.913, 2.116], [1.913, 2.071], [1.913, 2.07], [1.913, 1.963]], "C–N": [[1.442, 1.473], [1.447, 1.473], [1.442, 1.467], [1.447, 1.467]], "C–H": [[1.101, 1.131], [1.101, 1.131], [1.1, 1.111], [1.094, 1.084]]}, "largest_move_in_the_slab_but_for_H_ang": {"W": 0.17}, "shortest_distance_to_its_periodic_images_ang": 3.24}, "parts_of_the_energy_eV": {"straining_the_slab": 0.49, "straining_the_adsorbate": 1.99, "between_its_periodic_images_without_the_slab": -0.03, "joining_the_two_in_those_shapes": -6.29}, "rVV10's_term_within_the_whole_eV": -1.39, "bader_charges_e": {"net_on_the_adsorbate's_atoms": -0.54, "at_its_closest_bonds_before_and_after": {"adsorbate N (which had bonds to 2 C and 1 Ti)": [-1.22, -1.21], "adsorbate H (which had bonds to 1 C)": [-0.02, -0.05], "surface W": [-0.06, 0.13]}}, "dipole_of_the_free_adsorbate_debye": 0.01, "work_function_clean_and_covered_eV": [4.99, 3.2], "d_band_centre_of_the_clean_site_from_the_fermi_level_eV": {"W": 0.0}, "structure": {"about": "In Å, from the slab's nearest atom, with z along the outward normal.", "cell_ang": [[10.951, 0.0, 0.0], [-3.65, 10.325, 0.0], [0.0, 0.0, 31.0]], "adsorbate": ["Ti -2.14 3.48 2.61", "C -4.01 1.21 3.02", "N -3.98 2.54 2.40", "C -5.16 3.23 2.93", "H -3.88 1.29 4.11", "H -4.98 0.72 2.82", "H -3.25 0.55 2.62", "H -6.08 2.79 2.50", "H -5.17 4.29 2.66", "H -5.24 3.11 4.01", "C -1.06 2.73 5.53", "N -1.93 3.33 4.55", "C -2.97 4.06 5.26", "H -1.62 2.05 6.21", "H -0.27 2.15 5.07", "H -0.59 3.49 6.17", "H -3.67 4.55 4.58", "H -2.54 4.84 5.91", "H -3.56 3.39 5.91", "C -0.46 0.87 2.70", "N -0.43 2.27 2.30", "C 0.87 2.77 2.70", "H -1.42 0.40 2.52", "H -0.20 0.72 3.76", "H 0.34 0.28 2.16", "H 0.99 3.83 2.52", "H 1.10 2.57 3.76", "H 1.70 2.21 2.17", "C -0.64 6.01 3.03", "N -1.88 5.52 2.40", "C -2.94 6.40 2.92", "H 0.24 5.50 2.64", "H -0.51 7.08 2.82", "H -0.68 5.86 4.12", "H -3.93 6.05 2.65", "H -2.86 6.51 4.01", "H -2.83 7.42 2.50"], "nearest_atoms_of_the_slab": ["W 0.00 0.00 0.00", "W 1.85 2.62 0.00", "W -0.93 2.62 0.15", "W -3.66 2.58 0.18", "W -1.80 5.21 0.18", "W -6.41 2.61 -0.01", "W -2.75 7.79 -0.01", "W -2.76 -0.01 -0.03", "W 0.94 5.22 -0.04", "W -4.56 5.19 -0.02", "W 0.00 7.79 -0.01", "W -5.50 0.02 -0.01", "W 2.74 0.03 0.01", "W -5.49 7.75 -0.01", "W -7.29 5.21 -0.01"]}}, "as_the_other_functionals_relaxed_it": {"rev-vdW-DF2": {"lattice_longer_by_percent": 0.3, "binding": "3 of its N are each bonded to 1 W of the surface.", "bond_from_its_N_to_W_ang": 2.24}, "vdW-DF2": {"lattice_longer_by_percent": 2.7, "binding": "3 of its N are each bonded to 1 W of the surface.", "bond_from_its_N_to_W_ang": 2.34}}, "orbital_levels_from_the_vacuum_eV": {"about": "An empty level within 1.2 eV of the vacuum is left out.", "r²SCAN+rVV10": {"free_adsorbate": {"highest_filled": -4.76, "lowest_empty": -1.29}}}, "runs_below": "They are those on the slab with its adsorbate, and any that ran out of memory. The references' had like inputs, and are left out with their warnings. The first steps were stopped after six on purpose, which the DFT code can call a failure.", "run_times": ["run in the DFT code that needed more memory, 3 runs: 79 to 120 s each on 8 vCPUs (AMD EPYC).", "relaxations with a learned potential, and not DFT (101 atoms): 19 s on one shared H100.", "search for poses with the learned potential PET-MAD-S 1.6.0 and D3 (101 atoms): 1,572 s on 16 vCPUs (AMD EPYC).", "r²SCAN+rVV10 first steps from several poses in the DFT code, 3 runs (101 atoms): 1,362 to 2,644 s each on 8 vCPUs (AMD EPYC, Intel Xeon).", "r²SCAN+rVV10 relaxation, 5 runs (101 atoms): 247 to 3,160 s each on 8 vCPUs (AMD EPYC, Intel Xeon).", "r²SCAN+rVV10 single point (101 atoms): 830 s on 32 vCPUs (AMD EPYC).", "r²SCAN+rVV10 single point (101 atoms): 330 s on 16 vCPUs (AMD EPYC).", "rev-vdW-DF2 relaxation, 2 runs (101 atoms): 438 to 652 s each on 8 vCPUs (AMD EPYC).", "rev-vdW-DF2 single point, 2 runs (101 atoms): 97 to 107 s each on 16 vCPUs (AMD EPYC).", "vdW-DF2 relaxation, 2 runs (101 atoms): 594 to 1,214 s each on 16 vCPUs (AMD EPYC).", "vdW-DF2 single point, 2 runs (101 atoms): 146 to 166 s each on 16 vCPUs (AMD EPYC)."]}